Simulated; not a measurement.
{"formula": "NiWO(PO4)2", "space_group": "Pnma", "property": "effective masses", "method": {"name": "r²SCAN+U without spin–orbit coupling or phonons, as the bare bands' conductivity masses, averaged over each edge's carriers at 300 K", "program": "The DFT code and BoltzTraP2 26.3.1"}, "notes": ["A carrier's mass is the harmonic mean over directions.", "The distance to the next band is the least at one k-point, among the states within 0.1 eV of the edge.", "A density-of-states mass is that of one band with both spins which would hold as many carriers.", "Spin–orbit coupling on its heavy atoms can change the masses markedly.", "The moments are held in their order, which a real crystal may have lost at 300 K. Another order, even of nearly the same energy, can halve or double a heavy mass.", "These masses can depend strongly on the U, and with the same U two codes differed by a quarter in one of our tests. Real carriers in such a crystal may hop as small polarons, which are left out.", "Coordinates of k are in the reciprocal axes of the conventional cell.", "The remaining notes are on the crystal's structure and ground state.", "In our tests on oxides of divalent Mn or Ni, the gap in r²SCAN with a U was mostly too narrow, by up to 1.8 eV.", "r²SCAN+U can choose the wrong magnetic order, or give one to a crystal that really has none."], "caution": "Some of these results are doubtful; see the notes after them.", "values": {"electron_mass_mₑ": 4.3, "electron_masses_by_direction_mₑ": {"along b": 1.6, "along a": 18, "along c": 49}, "electron_density_of_states_mass_mₑ": 7.1, "effective_density_of_conduction_states_at_300_K_per_cm3": 4.7e+20, "conduction_bottom_at": "near k = (0, 0.33, 0)", "distance_to_the_next_conduction_band_of_its_spin_eV": 0.0, "distance_to_the_conduction_bottom_of_the_other_spin_eV": 0.04, "hole_mass_mₑ": 5.0, "hole_masses_by_direction_mₑ": {"along b": 2.0, "along a": 13, "along c": 42}, "hole_density_of_states_mass_mₑ": 4.1, "effective_density_of_valence_states_at_300_K_per_cm3": 2.1e+20, "valence_top_at": "Γ", "distance_to_the_next_valence_band_of_its_spin_eV": 0.0, "distance_to_the_valence_top_of_the_other_spin_eV": 0.18}, "structure": {"cell": {"a": 13.904, "b": 6.336, "c": 7.818}, "sites": [["Ni", "4a", 0, 0, 0], ["W", "4c", 0.1273, 0.25, 0.356], ["P", "4c", 0.3203, 0.25, 0.3826], ["P", "4c", 0.4415, 0.25, 0.8432], ["O", "4c", 0.0255, 0.25, 0.5301], ["O", "4c", 0.0605, 0.25, 0.1633], ["O", "4c", 0.236, 0.25, 0.5207], ["O", "4c", 0.2446, 0.25, 0.2253], ["O", "4c", 0.4741, 0.25, 0.6597], ["O", "8d", 0.1211, 0.5549, 0.3795], ["O", "8d", 0.1237, 0.5482, 0.883]], "relaxed_in": "r²SCAN+U (U = 2.4 eV on Ni and 3 eV on W)", "starting_structure": "a calculated one from the Materials Project"}, "ground_state": {"method": "r²SCAN+U", "program": "dft", "energy_above_hull_meV_per_atom": 59, "magnetic_order": "ferromagnetic", "kind_of_order_is_decided_in_this_method": false}, "notes_on_the_results": {"notes": ["The remaining notes are on the crystal's structure and ground state.", "The magnetic order is undecided, since the lowest states are too close to rank with confidence."], "on_the_method": {"known_error": "We have no test on magnets or on bands as narrow as its electrons' and holes', whose masses depend strongly on the functional and the U, and whose real carriers often hop as small polarons."}}, "run_times": {"this_property": ["r²SCAN+U single point with band energies, 11 runs (52 atoms, 72 k-points, spin-polarised): from 59 s (bands at 24 k-points) to 10 min (bands at 146 k-points) on 16 vCPUs, summing to 52 min.", "BoltzTraP2, band interpolation and Boltzmann transport (52 atoms, 24 bands, 620 irreducible k-points): 15 s on 4 vCPUs (Intel Xeon).", "Together these used 14 vCPU-hours."]}}